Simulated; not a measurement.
{"material": "amorphous LaAlO₃", "defect": "interstitial Ag", "method": "These results are calculated by density functional theory, in the hybrid HSE06 unless a key names another functional. The film is modelled by 6 periodic cells, with no surface, which were chosen from 8 for a low energy and a wide gap. First the learned potential PET-MAD-S 1.6 quenched them from the melt at about 60 K/ps, with springs to keep hot anions from pairing. r²SCAN then aged each by keeping whichever of over 100 local disturbances lowered it, and r²SCAN+rVV10 relaxed it to zero stress. Plain r²SCAN then relaxed its atoms once more. Each site is a random hollow of a cell. The film only relaxes about the defect, and isn't melted or annealed with it, so an impurity that was there during growth may be bonded otherwise. The search can move the defect by a bond or more, and to another place at each charge. Our plane-wave PAW DFT code relaxed each charge at fixed volume and spin, first in r²SCAN (500 eV) from distorted starts and from the neighbouring charges' structures, and then in HSE06 (450 eV) from the best of those, and at some sites also from the bond that two holes make in the cell with nothing added, at the k-point (¼, ¼, ¼), with Γ too for the band edges. Spin–orbit coupling and zero-point motion are left out. Charged cells have Kumagai and Oba's correction, and vertical levels that of Gake et al., both in our own code, with the film's dielectric constants from perturbation theory in r²SCAN, at Γ in one to three of its cells. A carrier that is trapped away from the defect gets a point charge of its own, even in a neutral cell. Where such a neutral has one pair and no spin, the defect's point charge is shifted by the dipole of the ions' moves. With a distant carrier the correction is rough, and can be off by more than the error stated below.", "known_error": "In our tests, mostly on vacancies, H and main-group guests in oxides and nitrides, a site's thermodynamic level in HSE06 moved by 0.05 eV in VASP at the same structures (root mean square), by 0.2 in a cell four times as large, and by 0.2 with 60% more starts, which moved a mean of six sites by 0.1. Most hardly moved, and a few by 1 eV or more. Those starts moved HSE06's vertical levels by 0.4 eV, and formation energies in both HSE06 and r²SCAN by 0.2, apart from two sites in Si₃N₄. Where we compared them, HSE06's gaps of such cells lay from about 1.5 eV under measured ones (SiO₂ and AlN) to about 1 over (Nb₂O₅), so whether a level near an edge is in a real film's gap isn't settled.", "check_against_measurements": "In HSE06, eleven vertical levels in amorphous oxides were 0.9 eV from measured absorption, photoemission and detrapping energies (root mean square), which misses our bar of 0.6, though an absorption also has the attraction that these leave out. The error in a change was 1.2 eV, against 2.1 for predicting none. HSE06's thermodynamic levels in two silicate glasses failed against redox potentials in melts: under 80% of pairs were in order, and changes were worse than predicting none. A melt compensates each charge and these cells don't, and the errors follow the defect's charge, by about 1 eV for each unit.", "definitions": "A level is the Fermi level at which two relaxed charges are equal in energy, whatever barrier lies between them. A vertical level keeps the atoms of its first charge, and has no attraction between electron and hole. Each method's edges are its own highest filled and lowest empty levels of the same cell with nothing added. They can be tail states, and they and the film's own traps can lie on the miscoordinated atoms that a fast quench leaves. U is the level at which a charge gains an electron less that at which it loses one. It is given only at sites where every carrier is on or beside the defect, and the spin on the Ag changes in both steps with no bond between anions made or broken, so its mean needn't be the difference of the mean levels. A carrier counts as spread if under about half of it lies in a sphere of 15 atoms' volume. So small a cell can't hold a shallow, hydrogen-like state. A state with no unpaired electron is spin-restricted. Each method has its own state of each charge, which is the lowest that it found before any correction, except that one with a spread carrier has to be 0.7 eV lower to count, and one with a carrier trapped elsewhere 0.5 eV. Charges that weren't tried can be lower, as the film itself can trap further carriers. A bond is any contact within 0.45 Å of the covalent radii's sum that no third atom bridges at over 80°. But two cations, or two anions, that have two N or O neighbours in common count as bonded only if they share a filled orbital near the gap. Formation energies have the Fermi level at the method's own valence edge, and exchange atoms with fcc Ag. They leave out what the glass itself gained, where undoing the defect shows a gain. If the Ag held all the change, its formal valence would be the charge. An atom's spin or share is that in its Voronoi cell. Where a state lists contacts between the film's cations, two that have an N or O neighbour in common appear only if they share a filled orbital near the gap. A real bond can be missing from that list.", "charges_tried": ["+3", "+2", "+1", "0", "−1"], "site": "4 of 6", "place_angstrom": [4.09, 3.8, 7.47], "the_host_cells_atoms_by_number_of_bonds_in_r2scan": {"Al": {"4": 18, "5": 3}, "La": {"5": 1, "6": 6, "7": 10, "8": 4}, "O": {"3": 24, "4": 37, "5": 2}}, "structure_before_relaxing_made_from_the_r2scan_host": {"lattice_angstrom": [[11.902, 0.351, 0.035], [0.346, 11.219, -0.423], [0.026, -0.409, 11.36]], "positions_angstrom": {"Al1": [9.3, 8.89, 8.03], "Al2": [11.75, 7.16, 7.25], "Al3": [11.86, 4.49, 6.2], "Al4": [4.35, 1.67, 6.8], "Al5": [8.43, 8.56, 0.82], "Al6": [2.98, 4.96, 9.39], "Al7": [7.0, 9.37, 9.69], "Al8": [3.85, 4.18, 2.3], "Al9": [6.9, 2.57, 5.66], "Al10": [3.5, 7.81, 3.26], "Al11": [11.81, 8.93, 9.89], "Al12": [4.44, 10.61, 8.64], "Al13": [4.52, 2.49, 10.44], "Al14": [7.47, 3.2, 0.11], "Al15": [6.92, 3.77, 2.6], "Al16": [9.24, 3.97, 4.76], "Al17": [11.14, 1.96, 3.05], "Al18": [2.06, 10.48, 10.51], "Al19": [3.44, 1.39, 0.8], "Al20": [4.9, 1.44, 3.65], "Al21": [9.99, 2.93, 9.36], "La22": [5.13, 9.78, 1.43], "La23": [1.77, 1.89, 4.65], "La24": [2.36, 7.33, 0.39], "La25": [8.06, 5.72, 7.54], "La26": [3.8, 4.68, 5.91], "La27": [9.76, 8.42, 4.97], "La28": [6.03, 10.13, 5.41], "La29": [9.62, 0.05, 11.1], "La30": [11.67, 9.86, 2.2], "La31": [1.97, 9.15, 6.77], "La32": [8.18, 0.57, 3.15], "La33": [9.5, 5.98, 2.02], "La34": [11.05, 5.88, 10.09], "La35": [6.25, 5.96, 11.46], "La36": [5.01, 7.25, 8.21], "La37": [10.38, 0.74, 6.16], "La38": [7.34, 1.38, 8.5], "La39": [1.22, 1.65, 8.37], "La40": [0.93, 6.02, 3.69], "La41": [6.2, 6.78, 4.0], "La42": [1.05, 3.59, 0.58], "O43": [6.67, 6.02, 9.24], "O44": [5.27, 9.36, 9.53], "O45": [6.36, 11.12, 3.05], "O46": [8.87, 2.27, 10.58], "O47": [7.46, 8.31, 5.11], "O48": [4.96, 0.54, 7.99], "O49": [7.23, 2.28, 1.58], "O50": [0.37, 2.91, 2.79], "O51": [3.19, 5.73, 7.82], "O52": [6.2, 2.88, 10.28], "O53": [7.64, 4.69, 0.99], "O54": [12.26, 10.57, 10.26], "O55": [4.11, 6.01, 10.33], "O56": [9.74, 10.0, 6.77], "O57": [2.66, 10.66, 8.82], "O58": [8.08, 4.72, 3.63], "O59": [3.86, 3.14, 0.79], "O60": [9.28, 10.05, 1.13], "O61": [11.23, 5.34, 0.81], "O62": [9.39, 4.5, 8.97], "O63": [1.52, 5.15, 10.35], "O64": [2.8, 2.41, 6.84], "O65": [12.05, 8.43, -0.02], "O66": [2.43, 5.17, 1.93], "O67": [9.97, 7.36, 7.38], "O68": [11.64, 3.03, 9.91], "O69": [3.3, 3.22, 9.47], "O70": [9.7, 1.56, 8.29], "O71": [3.51, 6.43, 4.32], "O72": [8.2, 3.64, 6.13], "O73": [6.38, 2.58, 3.97], "O74": [10.9, 7.7, 3.02], "O75": [7.8, 10.93, 9.62], "O76": [3.91, 0.74, 2.31], "O77": [11.94, 5.48, 7.62], "O78": [9.17, 7.18, 0.04], "O79": [2.93, 9.75, 0.13], "O80": [1.45, 4.36, 5.23], "O81": [5.48, 4.82, 2.44], "O82": [4.25, 0.88, 5.23], "O83": [11.83, 2.78, 6.47], "O84": [4.68, 8.94, 3.89], "O85": [0.63, 7.84, 8.44], "O86": [10.08, 10.42, 3.91], "O87": [5.85, 6.05, 6.28], "O88": [10.1, 9.11, 9.56], "O89": [4.31, 0.71, 10.6], "O90": [1.86, 8.15, 2.77], "O91": [4.45, 7.54, 1.73], "O92": [7.6, 8.51, 8.27], "O93": [3.75, 3.02, 3.64], "O94": [6.97, 8.97, -0.08], "O95": [0.71, -0.14, 6.87], "O96": [4.27, 9.36, 7.08], "O97": [5.56, 2.94, 6.74], "O98": [7.63, 7.64, 2.16], "O99": [1.78, 1.26, 0.33], "O100": [10.35, 1.06, 1.81], "O101": [12.06, 0.73, 3.94], "O102": [12.3, 7.82, 5.73], "O103": [7.41, 0.93, 6.06], "O104": [10.54, 5.09, 5.1], "O105": [9.74, 2.4, 4.11], "Ag106": [4.09, 3.8, 7.47]}}, "gap_in_hse06_ev": 5.37, "gap_in_r2scan_ev": 4.31, "levels": [{"charges": "+3/+2", "above_valence_edge_in_hse06_ev": 0.95, "below_conduction_edge_in_hse06_ev": 4.42, "above_valence_edge_in_r2scan_ev": -0.05}, {"charges": "+2/+1", "above_valence_edge_in_hse06_ev": 0.99, "below_conduction_edge_in_hse06_ev": 4.38, "above_valence_edge_in_r2scan_ev": 0.47}, {"charges": "+1/0", "above_valence_edge_in_hse06_ev": 4.49, "below_conduction_edge_in_hse06_ev": 0.88, "above_valence_edge_in_r2scan_ev": 3.71}, {"charges": "0/−1", "above_valence_edge_in_hse06_ev": 4.02, "below_conduction_edge_in_hse06_ev": 1.35, "above_valence_edge_in_r2scan_ev": 3.09}, {"charges": "+1/−1", "above_valence_edge_in_hse06_ev": 4.26, "below_conduction_edge_in_hse06_ev": 1.11, "above_valence_edge_in_r2scan_ev": 3.4}], "vertical_levels": [{"from_charge": "+3", "to_charge": "+2", "above_valence_edge_in_hse06_ev": 4.92, "below_conduction_edge_in_hse06_ev": 0.45}, {"from_charge": "+2", "to_charge": "+3", "above_valence_edge_in_hse06_ev": -0.7, "below_conduction_edge_in_hse06_ev": 6.07, "notes_on_hse06": ["Here it lies within the valence band."]}, {"from_charge": "+2", "to_charge": "+1", "above_valence_edge_in_hse06_ev": 2.51, "below_conduction_edge_in_hse06_ev": 2.86}, {"from_charge": "+1", "to_charge": "+2", "above_valence_edge_in_hse06_ev": -0.23, "below_conduction_edge_in_hse06_ev": 5.6, "notes_on_hse06": ["Here it lies within the valence band."]}, {"from_charge": "0", "to_charge": "+1", "above_valence_edge_in_hse06_ev": 3.16, "below_conduction_edge_in_hse06_ev": 2.21}, {"from_charge": "0", "to_charge": "−1", "above_valence_edge_in_hse06_ev": 5.49, "below_conduction_edge_in_hse06_ev": -0.11, "notes_on_hse06": ["Here it lies within the conduction band."]}, {"from_charge": "−1", "to_charge": "0", "above_valence_edge_in_hse06_ev": 2.66, "below_conduction_edge_in_hse06_ev": 2.71}], "u_by_charge_in_hse06_ev": {"+1": 3.5, "0": -0.47}, "gained_by_the_glass_itself_in_r2scan_ev": 0.02, "states_in_hse06": [{"charge": "+3", "unpaired_electrons": 0, "carriers": "on or beside the defect", "lowest_of_the_charges_tried_at_fermi_levels": "below 0.95 eV", "formation_energy_in_r2scan_ev": -1.2, "correction_included_in_hse06_ev": 1.57, "bonds_of_the_added_Ag": "O at 2.14, O at 2.20, O at 2.28, La at 3.55 Å", "new_bonds_between_anions": ["O43–O87 at 1.42 Å"], "other_minima": [{"uncorrected_energy_over_this_in_hse06_ev": 0.34, "unpaired_electrons": 0}, {"uncorrected_energy_over_this_in_hse06_ev": 0.74, "unpaired_electrons": 2, "carriers": "some trapped elsewhere in the film"}], "unpaired_electrons_tried_in_either_method": [0, 2], "starts": {"HSE06": 3, "r²SCAN": 18}, "largest_force_ev_per_angstrom": 0.028, "relaxed_positions_of_atoms_that_moved_over_0.15_angstrom": {"Al1": [9.18, 8.88, 8.17], "Al7": [6.98, 9.21, 9.79], "Al12": [4.56, 10.92, 8.94], "Al13": [4.51, 2.6, 10.63], "La25": [8.87, 5.51, 7.34], "La26": [3.58, 4.65, 5.9], "La27": [9.6, 8.56, 5.02], "La28": [5.86, 10.12, 5.3], "La34": [11.14, 5.96, 10.27], "La35": [6.19, 5.88, 11.71], "La36": [5.08, 7.38, 8.07], "La37": [10.51, 0.82, 6.07], "La38": [7.7, 0.85, 8.25], "La40": [0.86, 6.09, 3.58], "O43": [6.54, 5.69, 7.26], "O44": [5.32, 9.43, 9.36], "O46": [8.81, 2.1, 10.49], "O52": [6.14, 3.19, 10.56], "O54": [12.31, 10.62, 10.09], "O55": [4.36, 6.01, 10.24], "O56": [9.23, 10.2, 7.01], "O57": [2.81, 10.76, 8.8], "O59": [3.74, 3.18, 0.9], "O61": [11.45, 5.61, 1.04], "O62": [9.34, 4.54, 9.23], "O67": [10.04, 7.6, 7.25], "O68": [11.62, 3.17, 10.03], "O69": [3.45, 3.29, 9.47], "O70": [9.93, 1.7, 8.22], "O71": [3.67, 6.3, 4.2], "O74": [10.79, 7.76, 3.15], "O75": [7.9, 10.66, 9.63], "O76": [3.76, 0.79, 2.41], "O77": [11.63, 5.52, 7.56], "O80": [1.35, 4.44, 5.17], "O84": [4.67, 8.91, 3.71], "O87": [5.71, 5.9, 6.13], "O89": [4.43, 0.81, 10.78], "O92": [7.63, 8.11, 8.58], "O94": [6.83, 8.84, 0.0], "O96": [4.25, 8.95, 6.66], "O97": [5.43, 2.98, 6.61], "O100": [10.41, 0.89, 1.84], "O103": [7.3, 0.89, 5.92], "O104": [10.35, 5.05, 5.2], "Ag106": [6.06, 3.98, 8.56]}}, {"charge": "+2", "unpaired_electrons": 1, "carriers": "on or beside the defect", "lowest_of_the_charges_tried_at_fermi_levels": "above 0.95 eV and below 0.99 eV", "formation_energy_in_r2scan_ev": -1.25, "correction_included_in_hse06_ev": 0.88, "bonds_of_the_added_Ag": "O at 2.05, O at 2.13, O at 2.29, O at 2.34 Å", "atoms_with_most_spin": [{"atom": "Ag106", "spin": 0.35}, {"atom": "O87", "spin": 0.31, "from_the_added_atom_angstrom": 2.3, "bonds": "Ag at 2.29, La at 2.45, La at 2.58, La at 2.60, La at 2.73 Å"}, {"atom": "O43", "spin": 0.25, "from_the_added_atom_angstrom": 2.0, "bonds": "Ag at 2.05, La at 2.34, La at 2.39, La at 2.46 Å"}], "other_minima": [{"uncorrected_energy_over_this_in_hse06_ev": 2.44, "unpaired_electrons": 1, "carriers": "some trapped elsewhere in the film"}], "unpaired_electrons_tried_in_either_method": [1], "starts": {"HSE06": 2, "r²SCAN": 14}, "largest_force_ev_per_angstrom": 0.01, "relaxed_positions_of_atoms_that_moved_over_0.15_angstrom": {"Al10": [3.57, 7.65, 3.2], "Al12": [4.54, 10.86, 8.93], "La25": [8.31, 5.81, 7.53], "La26": [3.65, 4.64, 5.91], "La28": [5.9, 10.01, 5.33], "La37": [10.5, 0.79, 6.07], "La38": [7.69, 0.89, 8.25], "La41": [6.26, 6.64, 4.01], "O43": [6.69, 5.82, 9.23], "O44": [5.31, 9.4, 9.39], "O46": [8.82, 2.14, 10.44], "O47": [7.42, 8.12, 5.24], "O52": [6.15, 3.05, 10.3], "O56": [9.31, 10.23, 6.96], "O61": [11.38, 5.52, 0.97], "O67": [10.03, 7.55, 7.32], "O70": [9.9, 1.67, 8.17], "O71": [3.77, 6.27, 4.24], "O75": [7.89, 10.71, 9.62], "O84": [4.74, 8.84, 3.74], "O87": [5.92, 5.7, 6.56], "O89": [4.41, 0.79, 10.73], "O92": [7.65, 8.24, 8.45], "O94": [6.86, 8.87, -0.03], "O96": [4.26, 8.9, 6.67], "O103": [7.43, 0.93, 5.9], "Ag106": [5.88, 4.2, 8.29]}}, {"charge": "+1", "unpaired_electrons": 0, "carriers": "on or beside the defect", "lowest_of_the_charges_tried_at_fermi_levels": "above 0.99 eV and below 4.26 eV", "formation_energy_in_r2scan_ev": -0.78, "correction_included_in_hse06_ev": 0.34, "bonds_of_the_added_Ag": "O at 2.16, O at 2.18, O at 2.31, La at 3.65 Å", "other_minima": [{"uncorrected_energy_over_this_in_hse06_ev": 0.07, "unpaired_electrons": 0}], "unpaired_electrons_tried_in_either_method": [0, 2], "starts": {"HSE06": 2, "r²SCAN": 14}, "largest_force_ev_per_angstrom": 0.031, "relaxed_positions_of_atoms_that_moved_over_0.15_angstrom": {"Al10": [3.55, 7.68, 3.16], "Al12": [4.53, 10.88, 8.95], "Al13": [4.46, 2.54, 10.67], "Al19": [3.32, 1.38, 0.94], "La28": [5.87, 10.02, 5.33], "La37": [10.53, 0.8, 6.07], "La38": [7.71, 0.87, 8.24], "O43": [6.66, 5.85, 9.2], "O44": [5.28, 9.39, 9.36], "O46": [8.79, 2.14, 10.42], "O52": [6.09, 3.06, 10.58], "O56": [9.36, 10.22, 6.98], "O59": [3.71, 3.13, 0.95], "O61": [11.33, 5.49, 0.93], "O67": [10.0, 7.51, 7.32], "O70": [9.9, 1.67, 8.16], "O71": [3.69, 6.26, 4.16], "O75": [7.85, 10.73, 9.64], "O76": [3.77, 0.74, 2.45], "O84": [4.71, 8.86, 3.72], "O89": [4.36, 0.75, 10.81], "O92": [7.62, 8.28, 8.38], "O94": [6.86, 8.87, -0.06], "O96": [4.22, 8.93, 6.66], "O103": [7.43, 0.93, 5.9], "Ag106": [5.8, 3.98, 8.47]}}, {"charge": "0", "unpaired_electrons": 1, "carriers": "on or beside the defect", "formation_energy_in_r2scan_ev": 2.93, "bonds_of_the_added_Ag": "O at 2.32, O at 2.36, O at 2.41, La at 3.20 Å", "atoms_with_most_spin": [{"atom": "Ag106", "spin": 0.4}, {"atom": "La38", "spin": 0.15, "from_the_added_atom_angstrom": 3.2, "bonds": "O at 2.29, O at 2.36, O at 2.37, O at 2.50, O at 2.77, O at 2.82, Ag at 3.20 Å"}], "other_minima": [{"uncorrected_energy_over_this_in_hse06_ev": 0.3, "unpaired_electrons": 1}], "unpaired_electrons_tried_in_either_method": [1], "starts": {"HSE06": 2, "r²SCAN": 12}, "largest_force_ev_per_angstrom": 0.028, "relaxed_positions_of_atoms_that_moved_over_0.15_angstrom": {"Al10": [3.55, 7.66, 3.15], "Al12": [4.53, 10.91, 8.93], "Al13": [4.41, 2.61, 10.68], "Al19": [3.33, 1.38, 0.92], "La28": [5.84, 10.02, 5.34], "La37": [10.53, 0.79, 6.07], "La38": [7.72, 0.81, 8.24], "O44": [5.28, 9.41, 9.35], "O46": [8.76, 2.15, 10.43], "O49": [7.39, 2.24, 1.58], "O52": [5.97, 3.27, 10.85], "O53": [7.82, 4.66, 1.02], "O54": [12.27, 10.63, 10.09], "O56": [9.47, 10.16, 6.93], "O59": [3.64, 3.13, 0.96], "O61": [11.37, 5.54, 0.97], "O65": [12.08, 8.6, 0.05], "O70": [9.94, 1.64, 8.2], "O71": [3.7, 6.24, 4.15], "O75": [7.83, 10.76, 9.7], "O84": [4.71, 8.84, 3.71], "O89": [4.37, 0.81, 10.77], "O91": [4.42, 7.48, 1.59], "O92": [7.62, 8.34, 8.36], "O94": [6.85, 8.87, -0.08], "O96": [4.2, 8.9, 6.65], "O97": [5.39, 2.94, 6.45], "O100": [10.42, 0.91, 1.85], "O103": [7.42, 0.93, 5.9], "Ag106": [6.27, 3.64, 8.58]}}, {"charge": "−1", "unpaired_electrons": 0, "carriers": "on or beside the defect", "lowest_of_the_charges_tried_at_fermi_levels": "above 4.26 eV", "formation_energy_in_r2scan_ev": 6.03, "correction_included_in_hse06_ev": -0.18, "bonds_of_the_added_Ag": "O at 2.44, O at 2.46, La at 2.95, Al at 3.03, La at 3.07, La at 3.32 Å", "unpaired_electrons_tried_in_either_method": [0], "starts": {"HSE06": 1, "r²SCAN": 19}, "largest_force_ev_per_angstrom": 0.03, "relaxed_positions_of_atoms_that_moved_over_0.15_angstrom": {"Al1": [9.42, 9.11, 7.83], "Al2": [11.69, 7.32, 7.09], "Al5": [8.56, 8.51, 0.92], "Al6": [3.23, 4.92, 9.51], "Al7": [7.18, 9.15, 9.63], "Al10": [3.35, 8.09, 3.46], "Al11": [11.85, 8.95, 9.73], "Al13": [4.52, 2.23, 10.62], "Al19": [3.23, 1.37, 1.03], "La22": [5.15, 9.98, 0.95], "La25": [8.19, 5.68, 7.42], "La27": [9.61, 8.48, 4.79], "La28": [5.84, 10.13, 5.5], "La31": [2.08, 9.25, 6.48], "La34": [11.2, 5.88, 10.04], "La35": [6.69, 6.06, 11.06], "La38": [7.38, 0.88, 8.62], "La41": [6.17, 6.81, 3.82], "O43": [7.22, 7.33, 9.05], "O44": [5.4, 9.35, 9.66], "O47": [7.29, 8.49, 4.92], "O48": [4.86, 0.6, 8.16], "O51": [3.33, 5.63, 7.9], "O52": [6.22, 2.33, 10.42], "O55": [4.3, 6.11, 10.41], "O56": [10.22, 10.01, 6.59], "O59": [3.82, 3.05, 0.93], "O60": [9.43, 9.97, 1.19], "O61": [11.38, 5.46, 0.81], "O63": [1.7, 5.14, 10.36], "O65": [12.17, 8.36, -0.24], "O67": [9.86, 7.49, 7.18], "O69": [3.43, 3.14, 9.63], "O75": [7.84, 10.79, 10.12], "O76": [3.7, 0.69, 2.5], "O77": [11.83, 5.65, 7.55], "O84": [3.7, 9.27, 4.67], "O85": [0.63, 7.96, 8.23], "O87": [5.88, 6.17, 6.14], "O89": [4.18, 0.5, 10.93], "O91": [4.59, 8.07, 2.17], "O92": [7.74, 9.64, 7.88], "O94": [7.08, 8.9, 0.03], "O95": [0.88, 0.04, 6.74], "O96": [4.3, 9.33, 7.31], "O98": [7.92, 7.57, 2.31], "O99": [1.62, 1.25, 0.42], "O102": [12.33, 7.85, 5.56], "Ag106": [6.06, 4.14, 8.76]}}]}